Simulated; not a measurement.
{"formula": "YMg2Rh4Sn", "space_group": "R-3m", "property": "Mössbauer parameters", "of": {"nucleus": "119Sn"}, "method": {"name": "r²SCAN", "program": "dft", "known_error": "In our tests its isomer shifts missed 27 measured ones by 0.12 mm/s on average, and its splittings were typically a quarter off, and too large for tin(II)."}, "notes": ["The parameters are for atoms at rest. Velocities are for the γ ray of 23.87 keV. The splitting has the sign of eQVzz, for the excited level's tabulated quadrupole moment Q of −132 mb (Stone, IAEA, INDC(NDS)-0833, 2021).", "The isomer shift is against CaSnO₃ or SnO₂, from the density at the nucleus by a straight line that is fitted to the measured shifts of 27 sites. How well it ranks similar crystals hasn't been tested.", "Spin–orbit coupling is left out, which can move the gradients at and beside Sn. In our tests it moved some heavy elements' by next to nothing, and Bi's in Bi₂Se₃ by over half."], "structure": {"cell": {"a": 4.528, "c": 22.211}, "sites": [["Y", "3a", 0, 0, 0], ["Mg", "6c", 0, 0, 0.2491], ["Rh", "6c", 0, 0, 0.1286], ["Rh", "6c", 0, 0, 0.38], ["Sn", "3b", 0, 0, 0.5]], "relaxed_in": "r²SCAN", "starting_structure": "a calculated one from the Alexandria database"}, "values": {"sites": {"Sn": {"isomer_shift_mm_per_s": 1.29, "quadrupole_splitting_mm_per_s": 0.3, "Vzz_1e21_V_per_m2": -3.58, "asymmetry": 0, "Vzz_axis": "along c (towards a neighbouring Rh)"}}}, "ground_state": {"method": "r²SCAN", "program": "dft", "energy_above_hull_meV_per_atom": 14, "magnetic_order": "none"}, "notes_on_the_results": {"notes": ["By Löwdin's projections, Sn's valence shell holds 1.36 s and 3.00 p electrons, of which the p orbital along the axis of Vzz holds 1.00 electrons, and the two across it 1.00 each on average. These counts move charge from anions to cations, so they compare only between sites with like neighbours, and to about 0.03 electron. In our tests an imbalance of under 0.2 electron followed the gradient poorly. In a few test crystals an s electron was worth about +3.6 mm/s of shift, and a p electron −0.4."]}, "run_times": {"this_property": ["r²SCAN single point with electric field gradients (8 atoms, 2,916 k-points): 14 s on 16 vCPUs (AMD EPYC).", "r²SCAN single point with electric field gradients (8 atoms, 1,372 k-points): 23 s on 4 vCPUs (AMD EPYC).", "r²SCAN single point (8 atoms, 864 k-points): 25 s on 4 vCPUs (AMD EPYC).", "Together these used 6.9 vCPU-minutes."]}}